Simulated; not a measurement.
{"property": "hyperfine couplings of a paramagnetic defect, as ESR and ENDOR would see them", "host": "hafnon, HfSiO₄", "formula": "HfSiO4", "defect": "Ge on a site of Hf", "symbol": "Ge_Hf", "charge": 1, "spin_S": "1/2", "method": "Every coupling is calculated by DFT, and not measured, in the plane-wave PAW program VASP 6.6.1 (a patched build), with the tensors as in Szász, Hornos, Marsman and Gali (Phys. Rev. B 88, 075202). Each is under its method's name: the screened hybrid HSE06; DD-PBE0, an unscreened hybrid with a share of 1/ε∞ = 0.269 of exact exchange (with ε∞ from r²SCAN in our DFT code); the meta-GGA r²SCAN; or the GGA PBEsol. With less exact exchange a trapped carrier tends to spread further. The cell has 180 sites, on r²SCAN's lattice from our DFT code, with the Γ point alone, a cutoff of 400 eV and the PAW files Ge_d_GW, Hf_sv, O and Si_GW. The starting structure and the spin came from an earlier search over sites, shapes and spins, in r²SCAN and HSE06 in our DFT code. HSE06 relaxed it at that spin, aiming at forces under 0.05 eV/Å. Each method was then made self-consistent at that one structure and spin, from HSE06's orbitals. The contact term includes VASP's perturbative term for the core's polarisation at O, which VASP finds with a GGA's potential in every method. It leaves out the frozen core's polarisation at Ge, Hf and Si. No quadrupole coupling is given for Hf, as the field gradient there depends too much on the PAW file or on spin–orbit coupling. The calculation is scalar-relativistic, with no spin–orbit coupling, and so has no g shift and no orbital term. It has no vibrations either. Nuclear spins, moments and abundances are from EasySpin's table, after Stone (IAEA INDC(NDS)-0658 and 0650).", "lab_check": "For nuclei other than transition-metal guests' own, the method passed its check against 73 measured couplings of 45 centres: HSE06's median error in a coupling's size was 7%, with 65 within 30%. DD-PBE0's was 7%, r²SCAN's 10% and PBEsol's 19%. HSE06's median error in 16 measured quadrupole couplings' sizes was 8%, and 58 of 71 centres had the point group of their source's model. Signs weren't checked, and many of the measured values were read from abstracts or from others' tables. Another 8 measured centres have no finished calculation.", "known_error": "In tests in HSE06 on a few centres, the largest coupling of the atom with the most spin changed by up to 7% in a cell twice as large (5 centres, in SiC, AlN, Si₃N₄ and HfO₂), by up to 3% with a higher cutoff and finer grids (9 centres), and by under 1% when relaxed further (10). In the first two of those tests, weaker couplings changed by up to 11% and 6%. All of those were at the Γ point. For five more centres in smaller cells of InGaZnO₄, In₂O₃ and ZnO, three of them at a mean-value point, the higher cutoff and finer grids changed none by over 4%. In narrower gaps the spin reaches further, and the errors are larger: for Se⁺ in Si, in PBEsol, 512 sites on a mesh changed the nearest Si's coupling by about 20%, and a weaker one by over a factor of two. Each PAW file was tested on a few small radicals or free ions, against all-electron X2C in PySCF in the same functional, with the coupling's operator by our own code. Each isotope below has VASP's error in a for the worst test with s-like spin, and for the worst with pure p or d spin, whose a comes from polarisation alone, where there was such a test. Those errors are percentages of the all-electron HSE06 value, and a positive one lies on the side away from zero. With p or d spin, much of r²SCAN's and PBEsol's difference from HSE06 in a is this error in the core's treatment, so b and the atoms' spins compare the functionals more fairly. The field gradients weren't tested in that way. Quadrupole couplings of B, Zn, Ga, Ge and In may be somewhat off. Searching 47 defects again, with three times the random moves, found a state that was over 0.1 eV lower at 5 of their 154 stable charges (3%), all in oxides.", "definitions": "Couplings are for H = S·A·I, with the state's whole spin S, and include the sign of the isotope's magnetic moment. The isotropic part a is the contact term. The axial part b is half of the dipolar principal value of largest size, so an axial tensor has a + 2b along its axis and a − b across it. At g = 2, 28.0 MHz splits a line by 1 mT. Vzz is the electric field gradient's principal value of largest size, and η is |Vxx − Vyy|/|Vzz|. In the methods other than HSE06, b and Vzz are from the principal values whose axes lie nearest to HSE06's. An atom's spin is the net spin, in electrons, of all the space that is nearer to it than to any other atom, so a vacancy's is shared among its neighbours. The parts by angular momentum are those within its PAW sphere, which misses much of a diffuse orbital and can take in some of a neighbour's. Places are in Å from the defect's middle. They and the axes are in the Cartesian frame of the primitive cell below. A small v is a vacancy.", "structure_in_HSE06": {"in_words": "One Ge lies 0.39 Å from an 8-fold site of Hf, with 6 O at 1.89 to 2.01 Å.", "atoms_as_element_x_y_z_spin": ["Ge 0.00 0.00 0.00 0.00", "O -1.89 0.01 0.04 0.00", "O 1.93 0.01 -0.02 0.02", "O 0.04 -1.18 1.57 0.00", "O 0.03 1.19 1.56 0.00", "O 0.04 -1.86 -0.76 0.00", "O 0.06 1.85 -0.78 0.01", "O -1.21 0.01 -2.41 0.08", "Si 0.03 0.01 2.70 0.00", "O 1.35 -0.10 -2.58 0.74"]}, "spin_on_all_atoms_by_element": {"HSE06": {"Ge": 0.0, "Hf": -0.01, "O": 1.03, "Si": -0.01}, "DD-PBE0": {"Ge": 0.0, "Hf": -0.01, "O": 1.03, "Si": -0.01}, "r²SCAN": {"Ge": 0.0, "Hf": -0.02, "O": 1.03, "Si": -0.02}, "PBEsol": {"Ge": 0.0, "Hf": -0.01, "O": 1.03, "Si": -0.01}}, "isotopes": {"⁷³Ge": {"I": "9/2", "γ/2π_MHz/T": -1.49, "Q_barn": -0.19, "natural_abundance_percent": 7.73, "tests_on_radicals": {"with s-like spin": {"all_electron_a_in_HSE06_MHz": -209, "VASP's_error_percent": {"HSE06": -3, "r²SCAN": -4, "PBEsol": 0}}, "with pure p spin": {"all_electron_a_in_HSE06_MHz": -60.2, "VASP's_error_percent": {"HSE06": -12, "r²SCAN": -18, "PBEsol": 1}}, "VASP's_error_in_b_in_HSE06_percent": -1}}, "¹⁷O": {"I": "5/2", "γ/2π_MHz/T": -5.774, "Q_barn": -0.0256, "natural_abundance_percent": 0.038, "tests_on_radicals": {"with s-like spin": {"all_electron_a_in_HSE06_MHz": -275, "VASP's_error_percent": {"HSE06": 3, "r²SCAN": 15, "PBEsol": 6}}, "with pure p spin": {"all_electron_a_in_HSE06_MHz": -58.8, "VASP's_error_percent": {"HSE06": 5, "r²SCAN": 69, "PBEsol": 19}}, "VASP's_error_in_b_in_HSE06_percent": 2}}, "²⁹Si": {"I": "1/2", "γ/2π_MHz/T": -8.465, "natural_abundance_percent": 4.6832, "tests_on_radicals": {"with s-like spin": {"all_electron_a_in_HSE06_MHz": -416, "VASP's_error_percent": {"HSE06": 1, "r²SCAN": -5, "PBEsol": 2}}, "with pure p spin": {"all_electron_a_in_HSE06_MHz": -145, "VASP's_error_percent": {"HSE06": 3, "r²SCAN": -15, "PBEsol": 8}}, "VASP's_error_in_b_in_HSE06_percent": -1}}, "¹⁷⁷Hf": {"I": "7/2", "γ/2π_MHz/T": 1.728, "Q_barn": 3.37, "natural_abundance_percent": 18.6, "tests_on_radicals": {"with pure d spin": "none", "with s-like spin": {"all_electron_a_in_HSE06_MHz": 511, "VASP's_error_percent": {"HSE06": 10, "r²SCAN": 10, "PBEsol": 12}}, "VASP's_error_in_b_in_HSE06_percent": -7}}}, "about_the_shells": "No symmetry was imposed on the runs. The approximate point group has those of the crystal's operations that keep the nearby atoms within 0.07 Å (0.2 Å in a flexible network, if its bonds match), and the main spins and their couplings within 15%, in HSE06 or on a mesh if one was run. Spins and tensors are averaged over it, since the supercell and its k-point often have less symmetry than the defect. Where they split like nuclei by more than that, the group found is too low. A shell is the nuclei of one element that lie about as far from the defect's middle and whose principal values match within about 5% of the largest, by symmetry or by chance. Its values are their mean, and its place, neighbours and axis are those of one of them. Only the defect's own atoms, those with the most spin and the most strongly coupled are given, and none that lies nearly as close to the defect's image in the next cell. The values are for one frozen structure, whose spin can be gathered on fewer atoms than ESR finds. A real centre that hops or tunnels between like distortions shows their average, and one on another of the host's sites may differ.", "approximate_point_group": "C1", "shells": [{"nucleus": "⁷³Ge", "count": 1, "role": "the defect's own", "place_Å": "0.00 0.00 0.00", "from_the_nearest_atom_with_the_most_spin_Å": 2.91, "neighbours": "6 O at 1.89 to 2.01 Å", "spin_on_each_atom": {"HSE06": -0.002, "DD-PBE0": -0.002, "r²SCAN": -0.002, "PBEsol": -0.001}, "spin_in_its_sphere_in_HSE06": {"p": -0.001}, "isotropic_a_MHz": {"HSE06": -0.59, "DD-PBE0": -0.56, "r²SCAN": -0.49, "PBEsol": -0.18}, "axial_b_MHz": {"HSE06": 0.04, "DD-PBE0": 0.04, "r²SCAN": 0.04, "PBEsol": 0.02}, "principal_values_in_HSE06_MHz": [-0.67, -0.6, -0.5], "quadrupole_coupling_eQVzz/h_MHz": {"HSE06": -24.9, "DD-PBE0": -25.1, "r²SCAN": -23.5, "PBEsol": -23.1}, "η_in_HSE06": 0.91}, {"nucleus": "¹⁷O", "count": 1, "role": "the one with the most spin in HSE06", "place_Å": "1.35 -0.10 -2.58", "neighbours": "1 Si at 1.67 Å and 1 Hf at 2.16 Å", "spin_on_each_atom": {"HSE06": 0.737, "DD-PBE0": 0.755, "r²SCAN": 0.614, "PBEsol": 0.481}, "spin_in_its_sphere_in_HSE06": {"s": 0.011, "p": 0.608}, "isotropic_a_MHz": {"HSE06": -48.2, "DD-PBE0": -49.4, "r²SCAN": -78.4, "PBEsol": -20.8}, "core's_part_of_a_in_HSE06_MHz": 96.6, "axial_b_MHz": {"HSE06": -115, "DD-PBE0": -118, "r²SCAN": -96.8, "PBEsol": -73.6}, "principal_values_in_HSE06_MHz": [-278, 67.0, 66.0], "axis_of_b_in_HSE06": "-0.48 0.35 0.80", "quadrupole_coupling_eQVzz/h_MHz": {"HSE06": -12.6, "DD-PBE0": -13.0, "r²SCAN": -9.97, "PBEsol": -7.0}, "η_in_HSE06": 0.67}, {"nucleus": "¹⁷O", "count": 1, "place_Å": "3.29 -1.18 -3.79", "from_the_nearest_atom_with_the_most_spin_Å": 2.53, "neighbours": "1 Si at 1.64 Å and 2 Hf at 2.15 to 2.24 Å", "spin_on_each_atom": {"HSE06": 0.109, "DD-PBE0": 0.104, "r²SCAN": 0.127, "PBEsol": 0.133}, "spin_in_its_sphere_in_HSE06": {"s": 0.003, "p": 0.097}, "isotropic_a_MHz": {"HSE06": -18.1, "DD-PBE0": -18.4, "r²SCAN": -22.4, "PBEsol": -11.9}, "core's_part_of_a_in_HSE06_MHz": 15.9, "axial_b_MHz": {"HSE06": -19.1, "DD-PBE0": -18.4, "r²SCAN": -21.3, "PBEsol": -21.1}, "principal_values_in_HSE06_MHz": [-56.4, 1.26, 0.68], "axis_of_b_in_HSE06": "0.88 -0.29 -0.37", "quadrupole_coupling_eQVzz/h_MHz": {"HSE06": 2.21, "DD-PBE0": 2.2, "r²SCAN": 2.03, "PBEsol": 1.9}, "η_in_HSE06": 0.83}, {"nucleus": "¹⁷O", "count": 1, "place_Å": "-1.21 0.01 -2.41", "from_the_nearest_atom_with_the_most_spin_Å": 2.56, "neighbours": "1 Si at 1.57 Å and 1 Hf at 2.08 Å", "spin_on_each_atom": {"HSE06": 0.076, "DD-PBE0": 0.071, "r²SCAN": 0.105, "PBEsol": 0.115}, "spin_in_its_sphere_in_HSE06": {"s": 0.002, "p": 0.068}, "isotropic_a_MHz": {"HSE06": -10.4, "DD-PBE0": -10.4, "r²SCAN": -16.2, "PBEsol": -8.75}, "core's_part_of_a_in_HSE06_MHz": 11.1, "axial_b_MHz": {"HSE06": -13.3, "DD-PBE0": -12.5, "r²SCAN": -17.6, "PBEsol": -18.1}, "principal_values_in_HSE06_MHz": [-37.0, 2.99, 2.86], "axis_of_b_in_HSE06": "0.81 0.13 0.57", "quadrupole_coupling_eQVzz/h_MHz": {"HSE06": -3.19, "DD-PBE0": -3.23, "r²SCAN": -2.7, "PBEsol": -2.35}, "η_in_HSE06": 0.96}, {"nucleus": "²⁹Si", "count": 1, "place_Å": "-0.05 0.00 -3.48", "from_the_nearest_atom_with_the_most_spin_Å": 1.67, "neighbours": "4 O at 1.57 to 1.67 Å", "spin_on_each_atom": {"HSE06": -0.013, "DD-PBE0": -0.013, "r²SCAN": -0.015, "PBEsol": -0.009}, "spin_in_its_sphere_in_HSE06": {"s": -0.003, "p": -0.009, "d": -0.004}, "isotropic_a_MHz": {"HSE06": 27.1, "DD-PBE0": 27.4, "r²SCAN": 27.4, "PBEsol": 21.7}, "axial_b_MHz": {"HSE06": -0.7, "DD-PBE0": -0.73, "r²SCAN": -0.4, "PBEsol": -0.42}, "principal_values_in_HSE06_MHz": [28.3, 27.4, 25.7], "axis_of_b_in_HSE06": "0.90 -0.08 0.44"}, {"nucleus": "¹⁷O", "count": 1, "place_Å": "0.02 -1.21 -4.54", "from_the_nearest_atom_with_the_most_spin_Å": 2.61, "neighbours": "1 Si at 1.61 Å and 2 Hf at 2.11 to 2.24 Å", "spin_on_each_atom": {"HSE06": 0.042, "DD-PBE0": 0.04, "r²SCAN": 0.058, "PBEsol": 0.069}, "spin_in_its_sphere_in_HSE06": {"s": 0.001, "p": 0.039}, "isotropic_a_MHz": {"HSE06": -2.64, "DD-PBE0": -2.72, "r²SCAN": -5.37, "PBEsol": -1.68}, "core's_part_of_a_in_HSE06_MHz": 6.4, "axial_b_MHz": {"HSE06": -7.85, "DD-PBE0": -7.49, "r²SCAN": -10.0, "PBEsol": -11.2}, "principal_values_in_HSE06_MHz": [-18.3, 5.27, 5.14], "axis_of_b_in_HSE06": "0.91 0.15 0.40", "quadrupole_coupling_eQVzz/h_MHz": {"HSE06": -2.31, "DD-PBE0": -2.34, "r²SCAN": -1.9, "PBEsol": -1.66}, "η_in_HSE06": 0.73}, {"nucleus": "¹⁷⁷Hf", "count": 1, "place_Å": "3.39 0.02 -1.89", "from_the_nearest_atom_with_the_most_spin_Å": 2.16, "neighbours": "8 O at 2.06 to 2.37 Å", "spin_on_each_atom": {"HSE06": -0.011, "DD-PBE0": -0.011, "r²SCAN": -0.011, "PBEsol": -0.008}, "spin_in_its_sphere_in_HSE06": {"p": -0.001, "d": -0.011}, "isotropic_a_MHz": {"HSE06": -16.5, "DD-PBE0": -16.7, "r²SCAN": -15.1, "PBEsol": -11.0}, "axial_b_MHz": {"HSE06": 0.51, "DD-PBE0": 0.54, "r²SCAN": 0.41, "PBEsol": 0.21}, "principal_values_in_HSE06_MHz": [-17.4, -16.6, -15.5], "axis_of_b_in_HSE06": "0.09 0.92 -0.38"}, {"nucleus": "¹⁷O", "count": 1, "place_Å": "1.93 0.01 -0.02", "from_the_nearest_atom_with_the_most_spin_Å": 2.62, "neighbours": "1 Si at 1.68 Å, 1 Ge at 1.93 Å and 1 Hf at 2.37 Å", "spin_on_each_atom": {"HSE06": 0.018, "DD-PBE0": 0.017, "r²SCAN": 0.02, "PBEsol": 0.021}, "spin_in_its_sphere_in_HSE06": {"s": 0.001, "p": 0.016}, "isotropic_a_MHz": {"HSE06": -6.46, "DD-PBE0": -6.7, "r²SCAN": -6.3, "PBEsol": -4.4}, "core's_part_of_a_in_HSE06_MHz": 2.56, "axial_b_MHz": {"HSE06": -3.55, "DD-PBE0": -3.48, "r²SCAN": -3.85, "PBEsol": -3.56}, "principal_values_in_HSE06_MHz": [-13.6, -2.97, -2.86], "axis_of_b_in_HSE06": "-0.04 -0.02 1.00", "quadrupole_coupling_eQVzz/h_MHz": {"HSE06": -6.25, "DD-PBE0": -6.26, "r²SCAN": -6.05, "PBEsol": -5.94}, "η_in_HSE06": 0.96}], "agreement_between_methods": {"about": "Each is against HSE06. The overlap is 1 − Σ|s − s′|/Σ(|s| + |s′|) over all atoms, and is 1 where their spins are the same. The counts and the mean are over the shells above that have a principal value of 5 MHz or more in HSE06, and the mean is of the changes' sizes, in the principal value whose axis lies nearest to that of HSE06's largest. DD-PBE0 has nearly HSE06's share of exact exchange in this host, so their agreement is little test.", "DD-PBE0": {"overlap_of_the_atoms'_spins": 0.98, "shells_with_the_same_sign_of_a": "7 of 7", "same_strongest_shell": true, "mean_change_in_the_largest_principal_value_percent": 2}, "r²SCAN": {"overlap_of_the_atoms'_spins": 0.88, "shells_with_the_same_sign_of_a": "7 of 7", "same_strongest_shell": true, "mean_change_in_the_largest_principal_value_percent": 15}, "PBEsol": {"overlap_of_the_atoms'_spins": 0.75, "shells_with_the_same_sign_of_a": "7 of 7", "same_strongest_shell": true, "mean_change_in_the_largest_principal_value_percent": 24}}, "host_crystal": {"space_group": "I4_1/amd", "primitive_cell_Å": ["3.2906 3.2906 2.9854", "-3.2906 -3.2906 2.9854", "3.2906 -3.2906 -2.9854"], "supercell_matrix": [[3, 1, 1], [-1, 0, 2], [-2, -3, -2]], "nearest_image_Å": 13.7}, "run_times": ["a rough start in PBEsol or PBEsol+U, an HSE06 relaxation, and the couplings in HSE06 and then in the three other methods, in VASP (180 atoms): 20,727 s on 16 vCPUs (AMD EPYC)."]}